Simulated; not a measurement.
{"formula": "KTlAl2Br8", "space_group": "R-3", "property": "orbital make-up of the electronic states", "method": {"name": "r²SCAN+rVV10, with Löwdin's projections of the states", "program": "our DFT code", "known_error": "In our tests on 61 crystals, our DFT code and VASP agreed within 0.05 eV on a centre and 1 point on a share nine times in ten, but another choice of orbitals often changes a share by 10 to 60% of itself, and typically moves a centre by 0.1 eV, or by 0.3 for an early metal's d and 0.7 for a metal's p."}, "notes": ["Our DFT code projects the states on free atoms' orbitals, made orthogonal by Löwdin's method, and our own script averages over energy, so counts and shares are approximate.", "A shell's centre is the mean energy of the middle 80% of its filled states, over all its element's atoms, and its marks are the means around their 10% and 90% points. Its count includes its share of the bonds, so a formally empty shell has one too.", "Energies are from the valence-band top, and states are counted down to −17 eV. A shell may have gaps between its marks, so its centre is a mean and needn't be a level. Weight in a distant band can pull a mark far out, and the centre too.", "The shares of the highest filled and the lowest empty state are means over any states that are degenerate with them. Those within 0.3 eV can differ, since a flatter band nearby can outweigh that state.", "The rest of the states lies in shells that aren't named, such as most elements' outer s, or in no orbital, as between the atoms. Most metals' empty p shells aren't projected on, so their neighbours' counts and shares take in part of that weight.", "These states are calculated without spin–orbit coupling, which would split Br 4p and Tl 6p.", "The remaining notes are on the crystal's structure and ground state.", "Without spin–orbit coupling, the gap in r²SCAN+rVV10 of a halide of Tl or Pb is typically about 10% too narrow.", "With spin–orbit coupling a gap in r²SCAN+rVV10 is usually too narrow, so it needn't be nearer the real one than the gap without."], "values": {"filled_shells": {"K 3p": {"electrons_per_atom": 6.0, "centre_eV": -11.89, "lower_mark_eV": -11.9, "upper_mark_eV": -11.9}, "Tl 6s": {"electrons_per_atom": 2.0, "centre_eV": -3.16, "lower_mark_eV": -3.8, "upper_mark_eV": -0.7}, "Tl 6p": {"electrons_per_atom": 0.6, "centre_eV": null, "lower_mark_eV": null, "upper_mark_eV": -0.7}, "Al 3p": {"electrons_per_atom": 1.6, "centre_eV": null, "lower_mark_eV": null, "upper_mark_eV": -1.7}, "Br 4p": {"electrons_per_atom": 5.4, "centre_eV": -1.22, "lower_mark_eV": -3.1, "upper_mark_eV": -0.1}}, "shares_within_0.3_eV_of_the_valence_band_top_percent": {"Br 4p": 98, "the rest": 1}, "shares_within_0.3_eV_of_the_conduction_band_bottom_percent": {"Tl 6p": 82, "Br 4p": 7, "Al 3p": 1, "the rest": 10}, "shares_of_the_highest_filled_state_percent": {"Br 4p": 99, "Tl 6s": 1, "the rest": 1}, "shares_of_the_lowest_empty_state_percent": {"Tl 6p": 82, "Br 4p": 6, "Al 3p": 1, "the rest": 10}}, "structure": {"cell": {"a": 6.962, "c": 28.433}, "sites": [["K", "3a", 0, 0, 0], ["Tl", "3b", 0, 0, 0.5], ["Al", "6c", 0, 0, 0.241], ["Br", "6c", 0, 0, 0.1604], ["Br", "18f", -0.0061, 0.3898, 0.9349]], "relaxed_in": "r²SCAN+rVV10", "starting_structure": "a calculated one from the Alexandria database"}, "ground_state": {"method": "r²SCAN+rVV10", "program": "our DFT code", "energy_above_hull_meV_per_atom": 16, "magnetic_order": "none"}, "notes_on_the_results": {"notes": ["Part of Tl 6p lies far down, among the s bands, which pull its lower mark down to −13.8 eV, and can pull its centre too, which comes out at −3.10 eV, so neither is given as a value.", "Part of Al 3p lies far down, among the s bands, which pull its lower mark down to −13.6 eV, and can pull its centre too, which comes out at −6.19 eV, so neither is given as a value.", "The highest energy at which K 3p holds most of the states is −11.86 eV, and the next band begins 2.20 eV above that."]}, "run_times": {"this_property": ["Our DFT code, r²SCAN+rVV10 single point with density of states (12 atoms, 5×5×5 k-mesh, 10×10×10 k-mesh for the density of states): 52 s on 16 vCPUs (Intel Xeon)."]}}